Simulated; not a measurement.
{"material": "ZnO, stress-free", "series": ["Wurtzites, in a cell of 48 formula units, stress-free: the host changes"], "method": "Plane-wave PAW DFT in our DFT code, with static nuclei, in a neutral periodic cell of 48 formula units, Zn48O48. Structures were searched with the learned potential PET-MAD, which also proposed the steps, and relaxed on r²SCAN+rVV10's forces at the k-point (¼, ¼, ¼). Values in r²SCAN, PBEsol and LDA are each relaxed again in that functional, on its own lattice, and HSE06's are single points on the r²SCAN+rVV10 structures. Energies, gaps and charges are taken on four k-points that include Γ, after a search for lower electronic states, which also tries spin in the main method, and in the others if the gap is narrow. A gap is between the last filled and the first empty level there, a defect's included. The smooth cutoff is centred at 570 eV, or 510 eV in HSE06. The cell's size and c/a are free, and it keeps its hexagonal or cubic shape. The RPA (with screening to 400 eV) and G₀W₀ are single points on r²SCAN's orbitals, with the r²SCAN+rVV10 structures folded back to their small cells (8×8×5 k-points for 4 atoms). Coordinations are Hoppe's effective ones, with their weighted bond lengths. The layered structure is the wurtzite's own cell, relaxed with each column's mean buckling held at zero, so it needn't be a minimum. Two cells' levels are lined up by the mean electrostatic potential at their O atoms. There is no vibrational, surface or interface energy.", "known_errors": ["The checks against measurements give mean differences, for r²SCAN+rVV10 unless another method is named. Our marks were set beforehand. A value's is in brackets, and changes between compositions or stresses have to be within 50% of their size, with 80% going the right way.", "The lattice constant a, against AlScN and GaScN films: 0.8% off on 13 values (mark 1%); the changes are 31% off; 9 of 9 go the right way. This met our marks.", "The ratio c/a, against AlScN, AlBN, GaScN and ZnMgO films: 0.9% off on 20 values (mark 1.5%); the changes are 33% off; 12 of 12 go the right way. This met our marks.", "The HSE06 gap, against AlScN, AlBN, AlYN and ZnMgO films: 12% off on 13 values (mark 10%); the changes are 39% off; 7 of 8 go the right way. This missed our marks.", "The dopant's share past which rock salt is lower than wurtzite, against where it first appears in films: 33% off on 4 values (mark 25%). This missed our marks. It's 49% against 35 to 40% in AlScN, 37% against 58% in ZnMgO, and 19% against 30% in AlCrN.", "Other dopants weren't checked, nor the effects of vacancies or strain.", "VASP's r²SCAN+rVV10 differs by 1% on 7 energies (of 339 meV per formula unit on average).", "In undoped crystals, on 33 energies (of 350 meV per formula unit on average), the differences from the RPA are 3% for r²SCAN+rVV10, 5% for r²SCAN, 9% for PBEsol, 6% for LDA and 4% for HSE06.", "A doped cell's stress-free phases are searched twice, the second time harder. So a lower form may remain.", "Another quasi-random arrangement of the dopants changed 36 energies between phases by 5% on average, and 27 meV per formula unit at most."], "doubts": ["Some of these results are doubtful; see the notes after them."], "energy_over_the_wurtzite_phase_meV_per_formula_unit": {"layered hexagonal (held flat)": {"r²SCAN+rVV10": 107.6, "r²SCAN": 118.8, "PBEsol": 121.7, "LDA": 124.4, "HSE06": 131.2, "RPA@r²SCAN": 106.7, "methods_agree_on_the_sign": "yes"}, "rock salt": {"r²SCAN+rVV10": 151.7, "r²SCAN": 205.9, "PBEsol": 224.2, "LDA": 216.7, "HSE06": 263.4, "RPA@r²SCAN": 161.8, "methods_agree_on_the_sign": "yes"}, "zinc blende": {"r²SCAN+rVV10": 17.4, "r²SCAN": 18.0, "PBEsol": 14.0, "LDA": 13.2, "HSE06": 22.9, "RPA@r²SCAN": 25.6, "methods_agree_on_the_sign": "yes"}}, "lowest_of_these": {"r²SCAN+rVV10": "wurtzite", "r²SCAN": "wurtzite", "PBEsol": "wurtzite", "LDA": "wurtzite", "HSE06": "wurtzite", "RPA@r²SCAN": "wurtzite"}, "phases": {"wurtzite": {"search": "PET-MAD relaxed 1 start, of which 1 kept this phase, and r²SCAN+rVV10 refined 1.", "r²SCAN+rVV10": {"a_A": 3.225, "c_A": 5.197, "c_over_a": 1.611, "mean_u": 0.3795, "least_and_most_buckling_of_a_column_A": [0.63, 0.63], "volume_per_cation_site_A3": 23.41, "by_element": {"Zn": {"coordination": 4.0, "bond_A": 1.967, "bader_charge_e": 1.29}, "O": {"coordination": 4.0, "bond_A": 1.967, "bader_charge_e": -1.29}}}, "r²SCAN": {"a_A": 3.236, "c_A": 5.213}, "PBEsol": {"a_A": 3.229, "c_A": 5.214}, "LDA": {"a_A": 3.188, "c_A": 5.153}, "gap_eV": {"r²SCAN+rVV10": 1.21, "r²SCAN": 1.26, "PBEsol": 0.72, "LDA": 0.81, "HSE06": 2.57, "G₀W₀@r²SCAN": 3.09}}, "layered hexagonal (held flat)": {"r²SCAN+rVV10": {"a_A": 3.412, "c_A": 4.447, "c_over_a": 1.303, "mean_u": 0.5, "least_and_most_buckling_of_a_column_A": [0.0, 0.0], "volume_per_cation_site_A3": 22.41, "by_element": {"Zn": {"coordination": 4.4, "bond_A": 2.024, "bader_charge_e": 1.31}, "O": {"coordination": 4.4, "bond_A": 2.024, "bader_charge_e": -1.31}}}, "r²SCAN": {"a_A": 3.418, "c_A": 4.472}, "PBEsol": {"a_A": 3.41, "c_A": 4.487}, "LDA": {"a_A": 3.371, "c_A": 4.422}, "gap_eV": {"r²SCAN+rVV10": 1.45, "r²SCAN": 1.5, "PBEsol": 0.95, "LDA": 1.07, "HSE06": 2.76}, "last_filled_and_first_empty_levels'_shifts_from_the_wurtzite_phase_eV": {"HSE06": [-0.15, 0.04]}}, "rock salt": {"search": "PET-MAD relaxed 1 start, of which 1 kept this phase, and r²SCAN+rVV10 refined 1.", "r²SCAN+rVV10": {"a_A": 4.254, "volume_per_cation_site_A3": 19.24, "by_element": {"Zn": {"coordination": 6.0, "bond_A": 2.127, "bader_charge_e": 1.34}, "O": {"coordination": 6.0, "bond_A": 2.127, "bader_charge_e": -1.34}}}, "r²SCAN": {"a_A": 4.267}, "PBEsol": {"a_A": 4.264}, "LDA": {"a_A": 4.212}, "gap_eV": {"r²SCAN+rVV10": 1.64, "r²SCAN": 1.63, "PBEsol": 0.93, "LDA": 1.16, "HSE06": 2.85}, "last_filled_and_first_empty_levels'_shifts_from_the_wurtzite_phase_eV": {"HSE06": [-0.05, 0.23]}}, "zinc blende": {"search": "PET-MAD relaxed 1 start, of which 1 kept this phase, and r²SCAN+rVV10 refined 1.", "r²SCAN+rVV10": {"a_A": 4.539, "volume_per_cation_site_A3": 23.38, "by_element": {"Zn": {"coordination": 4.0, "bond_A": 1.966, "bader_charge_e": 1.28}, "O": {"coordination": 4.0, "bond_A": 1.966, "bader_charge_e": -1.28}}}, "r²SCAN": {"a_A": 4.553}, "PBEsol": {"a_A": 4.548}, "LDA": {"a_A": 4.491}, "gap_eV": {"r²SCAN+rVV10": 1.1, "r²SCAN": 1.15, "PBEsol": 0.61, "LDA": 0.71, "HSE06": 2.44}, "last_filled_and_first_empty_levels'_shifts_from_the_wurtzite_phase_eV": {"HSE06": [0.02, -0.11]}}}, "r²SCAN+rVV10_structure_of_the_wurtzite_phase": {"cell_A": [[9.676, 0.0, 0.0], [0.0, 11.173, 0.0], [0.0, 0.0, 10.394]], "fractional_positions": {"Zn": "0.0000 0.0000 0.0000; 0.1666 0.2500 0.0000; 0.0001 0.1667 0.2500; 0.1667 0.4167 0.2500; 0.9999 0.0000 0.5000; 0.1666 0.2500 0.5000; 0.0001 0.1667 0.7500; 0.1667 0.4167 0.7500; 0.0000 0.5000 0.0000; 0.1666 0.7500 0.0000; 0.0001 0.6667 0.2500; 0.1667 0.9167 0.2500; 0.9999 0.5000 0.5000; 0.1665 0.7500 0.5000; 0.0001 0.6667 0.7500; 0.1667 0.9167 0.7500; 0.3333 0.0000 0.0000; 0.5000 0.2500 0.0000; 0.3334 0.1667 0.2500; 0.5001 0.4167 0.2500; 0.3332 0.0000 0.5000; 0.5000 0.2500 0.5000; 0.3334 0.1666 0.7500; 0.5001 0.4167 0.7500; 0.3333 0.5000 0.0000; 0.5000 0.7500 0.0000; 0.3334 0.6667 0.2500; 0.5001 0.9167 0.2500; 0.3333 0.5000 0.5000; 0.4999 0.7500 0.5000; 0.3334 0.6666 0.7500; 0.5001 0.9167 0.7500; 0.6666 0.0000 0.0000; 0.8333 0.2500 0.0000; 0.6667 0.1667 0.2500; 0.8334 0.4167 0.2500; 0.6666 0.0000 0.5000; 0.8333 0.2500 0.5000; 0.6667 0.1667 0.7500; 0.8334 0.4166 0.7500; 0.6666 0.5000 0.0000; 0.8333 0.7500 0.0000; 0.6667 0.6667 0.2500; 0.8334 0.9167 0.2500; 0.6666 0.5000 0.5000; 0.8332 0.7500 0.5000; 0.6667 0.6667 0.7500; 0.8334 0.9166 0.7500", "O": "0.0000 0.0000 0.1898; 0.1668 0.2500 0.1898; 0.9999 0.1667 0.4398; 0.1666 0.4167 0.4398; 0.0001 0.0000 0.6898; 0.1668 0.2500 0.6898; 0.9999 0.1667 0.9398; 0.1667 0.4167 0.9398; 0.0001 0.5000 0.1898; 0.1667 0.7501 0.1898; 0.9999 0.6667 0.4398; 0.1666 0.9166 0.4398; 0.0001 0.5000 0.6898; 0.1668 0.7500 0.6898; 0.9999 0.6667 0.9398; 0.1666 0.9166 0.9398; 0.3334 0.0000 0.1898; 0.5001 0.2500 0.1898; 0.3333 0.1667 0.4398; 0.4999 0.4167 0.4398; 0.3334 0.0000 0.6898; 0.5001 0.2500 0.6898; 0.3333 0.1667 0.9398; 0.4999 0.4167 0.9398; 0.3334 0.5000 0.1898; 0.5000 0.7500 0.1898; 0.3332 0.6667 0.4398; 0.4999 0.9167 0.4398; 0.3334 0.5000 0.6898; 0.5000 0.7500 0.6898; 0.3333 0.6667 0.9398; 0.4999 0.9167 0.9398; 0.6667 0.0001 0.1898; 0.8334 0.2500 0.1898; 0.6666 0.1667 0.4398; 0.8333 0.4167 0.4398; 0.6668 0.0000 0.6898; 0.8334 0.2500 0.6898; 0.6667 0.1667 0.9398; 0.8333 0.4167 0.9398; 0.6668 0.5000 0.1898; 0.8334 0.7500 0.1898; 0.6666 0.6667 0.4398; 0.8333 0.9167 0.4398; 0.6668 0.5000 0.6898; 0.8334 0.7500 0.6898; 0.6666 0.6667 0.9397; 0.8333 0.9167 0.9398"}}, "notes_on_the_results": {"doubts": ["In G₀W₀ our DFT code warned of ill_defined."]}, "run_times": ["one phase's search with PET-MAD, and its r²SCAN+rVV10 relaxations in our DFT code, 3 runs (96 atoms): 55 to 68 s each on 4 vCPUs (AMD EPYC).", "one route's r²SCAN+rVV10 relaxations and elastic bands in our DFT code, with starts and steps from PET-MAD (96 atoms): 634 s on 4 vCPUs (AMD EPYC).", "r²SCAN+rVV10 single points in our DFT code, with a search for lower electronic states and Bader charges (96 atoms): 391 s on 8 vCPUs (AMD EPYC).", "the phases, bands and saddle relaxed again in r²SCAN, in our DFT code, with steps from PET-MAD (96 atoms): 453 s on 4 vCPUs (AMD EPYC).", "r²SCAN single points in our DFT code, with a search for lower electronic states (96 atoms): 83 s on 8 vCPUs (AMD EPYC).", "the phases, bands and saddle relaxed again in PBEsol, in our DFT code, with steps from PET-MAD (96 atoms): 347 s on 4 vCPUs (AMD EPYC).", "PBEsol single points in our DFT code, with a search for lower electronic states (96 atoms): 120 s on 8 vCPUs (AMD EPYC).", "the phases, bands and saddle relaxed again in LDA, in our DFT code, with steps from PET-MAD (96 atoms): 446 s on 4 vCPUs (AMD EPYC).", "LDA single points in our DFT code, with a search for lower electronic states (96 atoms): 60 s on 8 vCPUs (AMD EPYC).", "HSE06 single points in our DFT code, with a search for lower electronic states (96 atoms): 43 s on one H200.", "single point with r²SCAN, then the RPA, in our DFT code, 5 runs (2 to 4 atoms): 15 to 20 s each on one H200.", "single point with r²SCAN, then GW, in our DFT code (4 atoms): 15 s on one H200."]}